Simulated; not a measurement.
{"case": "F as an interstitial at the interface of In₀.₅Al₀.₅As on In₀.₅Ga₀.₅As(001)", "method": "The results below are calculated by density functional theory, and not measured. Each follows the name of its functional. The learned potential PET-MAD relaxed 143 starting structures. From its lowest, the roomiest holes, forms found in other regions and displacements of the best, r²SCAN in our DFT code (PAW, 500 eV, Gaussian smearing of 0.1 eV) relaxed 38 to 0.02 eV/Å on a shifted 3×3 k-mesh, and gave the listed sites' values on 7×7. The cell keeps the clean superlattice's size. HSE06, also in our DFT code, ran on the whole cell at r²SCAN's structures. Its value is its difference from r²SCAN on 2×2, added to r²SCAN's. Taking that on 2×2 with another shift instead moves the energies and shifts that are given by up to 0.01 eV. For 1 of HSE06's sites our DFT code warned that a state with a gap or unpaired electrons might lie lower, which wasn't pursued. Band edges are the bulk crystal's in the same functional, placed in the cell by the potential at its atoms. For the lower density, only each region's lowest site, and any undistorted rival of a distorted one, were relaxed again by r²SCAN in a wider cell, with spin where they had it and values on 4×4. The meshes leave a change of under about 0.03 eV between the densities unresolved. A site has spin only where a moment is given. Nothing has spin–orbit coupling.", "check_against_measurements": "Eight partition energies, of B, P and As between Si or Ge and SiGe and of Be and Zn at junctions on GaAs and InP, were compared with values worked out from measured concentrations, after scaling to the measured alloy where that differed. r²SCAN had the preferred side right in all eight and missed them by 0.05 eV (root mean square), and HSE06 by 0.07 eV, against 0.12 eV for guessing no preference. Arsenic was tested only against Ge, and the values on Si are means over two ordered alloys, of which that with 25% Ge gave P no preference. No measurement tested the segregation energies to the interface itself, the shifts, the offsets, any interstitial, any other dopant or host, or any other sort of junction.", "numerical_checks": "In 13 cases at such junctions, r²SCAN single points in VASP came within 0.02 eV of our DFT code's for one segregation energy each and any shift, and a finer k-mesh moved those by up to 0.02 eV. A longer search found no lower site for that energy. In eight more, with Li, Na, Cu, Br, Tl, Pb, Sc and Cd, r²SCAN in VASP came within 0.03 eV.", "limits": "This is one ordered interface at 0 K, with one dopant atom in each cell. It has no steps, dislocations, vacancies, clusters or second phases, which can dominate a real sample, and nothing tests whether so much of the dopant would dissolve.", "interface": "Calculated figures here are r²SCAN's, unless another method is named. The cell is a coherent (001) superlattice of 29 Å of In₀.₅Ga₀.₅As and 29 Å of In₀.₅Al₀.₅As, in the zinc-blende structure, at r²SCAN's lattice constant of In₀.₅Ga₀.₅As (a = 5.890 Å). The In₀.₅Al₀.₅As is stretched by 0.1% in the plane. The In₀.₅Ga₀.₅As is an ordered stand-in for the random alloy, in which every As has two In and two Ga neighbours. Its cations have the CuAu order, along an axis in the interface's plane. The In₀.₅Al₀.₅As is an ordered stand-in for the random alloy, in which every As has two In and two Al neighbours. Its cations have the CuAu order, along an axis in the interface's plane. The two crystals share a plane of As at each interface, which is counted with the crystal below it. The atoms and the period were relaxed in r²SCAN from the ideal lattice's sites. No intermixed or stepped interface was tried, and there are no dislocations.", "definitions": "The segregation energy is that of the cell with F on the lowest site found at the interface, less that with it on the lowest found in one side's interior, both as an interstitial. It is negative where the dopant prefers the interface, which reaches from about 3.7 Å under the boundary to 3.7 Å over it. The boundary is the height at which In₀.₅Ga₀.₅As, below, meets In₀.₅Al₀.₅As. The energies in sites count from that lowest site at the interface. Every cell is neutral and has one dopant, so in an interior too the dopants form a sheet. Its carriers can pass to the other side, 1 to 2 nm away, so that reference isn't a bulk crystal's at a set Fermi level. The shift is the rise that the dopant gives to the bands of In₀.₅Al₀.₅As against those of In₀.₅Ga₀.₅As, from the electrostatic potential at each side's deep atoms, followed along its slope to the boundary. Only one of the cell's two interfaces is doped. An offset is the edge of In₀.₅Al₀.₅As less that of In₀.₅Ga₀.₅As. It wasn't tried in place of In, Ga, As or Al, where it may lie lower.", "dopant_density_in_1e14_per_cm2": 1.44, "segregation_energy_eV": {"from the interior of In₀.₅Ga₀.₅As": {"r2SCAN": -0.68, "HSE06": -0.74}, "from the interior of In₀.₅Al₀.₅As": {"r2SCAN": -0.06, "HSE06": -0.05}}, "band_offset_shift_eV": {"r2SCAN": null, "HSE06": null}, "lowest_site_at_the_interface": {"relaxed_in": "r2SCAN", "place": "the interface", "sort": "as an interstitial", "height_over_the_boundary_A": 2.9, "neighbours": "2 Al at 1.90 to 1.92 Å"}, "partition_energy_eV": {"inside In₀.₅Al₀.₅As less inside In₀.₅Ga₀.₅As": {"r2SCAN": -0.62, "HSE06": -0.68}}, "band_offsets_eV": {"r2SCAN": {"clean": {"valence": -0.21, "conduction": 0.67}}, "HSE06": {"clean": {"valence": -0.21, "conduction": 0.61}}}, "at_a_lower_density_in_r2SCAN": {"dopant_density_in_1e14_per_cm2": 0.72, "segregation_energy_eV": {"from the interior of In₀.₅Ga₀.₅As": -0.61, "from the interior of In₀.₅Al₀.₅As": -0.06}, "band_offset_shift_eV": null, "neighbours_at_the_interface": "2 Al at 1.92 to 1.94 Å"}, "sites": [{"relaxed_in": "r2SCAN", "place": "the interior of In₀.₅Ga₀.₅As", "sort": "as an interstitial", "height_over_the_boundary_A": -14.8, "neighbours": "1 Ga at 2.09 Å and 2 In at 2.40 to 2.48 Å", "counts_as_the_interface": false, "energy_eV": {"r2SCAN": 0.68, "HSE06": 0.74}}, {"relaxed_in": "r2SCAN", "place": "the interface", "sort": "as an interstitial", "height_over_the_boundary_A": 0.2, "neighbours": "1 Al at 1.78 Å", "counts_as_the_interface": true, "energy_eV": {"r2SCAN": 0.12, "HSE06": 0.15}, "band_offset_shift_eV": {"r2SCAN": null, "HSE06": null}}, {"relaxed_in": "r2SCAN", "place": "the interface", "sort": "as an interstitial", "height_over_the_boundary_A": 1.4, "neighbours": "1 Al at 1.69 Å", "largest_move_of_another_atom_A": 0.8, "moment_muB": {"r2SCAN": 1.0}, "counts_as_the_interface": true, "energy_eV": {"r2SCAN": 0.3}, "band_offset_shift_eV": {"r2SCAN": -0.05}}, {"relaxed_in": "r2SCAN", "place": "the interface", "sort": "as an interstitial", "height_over_the_boundary_A": 1.6, "neighbours": "1 Al at 1.69 Å", "largest_move_of_another_atom_A": 0.9, "moment_muB": {"r2SCAN": 1.0}, "counts_as_the_interface": true, "energy_eV": {"r2SCAN": 0.28}, "band_offset_shift_eV": {"r2SCAN": 0.08}}, {"relaxed_in": "r2SCAN", "place": "the interface", "sort": "as an interstitial", "height_over_the_boundary_A": 2.9, "neighbours": "2 Al at 1.90 to 1.92 Å", "counts_as_the_interface": true, "energy_eV": {"r2SCAN": 0.0, "HSE06": 0.0}, "band_offset_shift_eV": {"r2SCAN": null, "HSE06": null}}, {"relaxed_in": "r2SCAN", "place": "the interior of In₀.₅Al₀.₅As", "sort": "as an interstitial", "height_over_the_boundary_A": 11.8, "neighbours": "2 Al at 1.91 Å", "counts_as_the_interface": false, "energy_eV": {"r2SCAN": 0.06, "HSE06": 0.05}}, {"relaxed_in": "r2SCAN", "place": "the interior of In₀.₅Al₀.₅As", "sort": "as an interstitial", "height_over_the_boundary_A": 14.7, "neighbours": "2 Al at 1.91 Å", "counts_as_the_interface": false, "energy_eV": {"r2SCAN": 0.06}}], "change_in_an_electrons_potential_energy": {"about": "In r²SCAN, with the dopant on that lowest site: the median over the other atoms in slices of 4 Å, against the deep atoms of In₀.₅Ga₀.₅As.", "height_over_the_boundary_A": [-26, -22, -18, -14, -10, -6, -2, 1, 6, 10, 14, 18, 22, 26, 29], "eV": [0.01, -0.01, -0.01, 0.0, 0.02, 0.08, 0.21, 0.36, 0.38, 0.26, 0.18, 0.13, 0.09, 0.05, 0.02]}, "why_null": ["For r²SCAN's shift, HSE06's shift, the lower density's shift and a shift in sites: the doped cell has a partly filled band or bent bands, so that the shift depends on where it's read."], "structures": {"about": "Cartesian positions in Å, both relaxed in r²SCAN. The doped one has the lowest site at the interface, and began from PET-MAD's relaxed structure. Atoms count from 1.", "cell": [[8.3297, 0.0, 0.0], [0.0, 8.3297, 0.0], [0.0, 0.0, 58.8056]], "boundary_z": 28.64, "clean": ["In -0.001 0.000 0.704", "In 4.164 4.165 0.704", "Ga 4.164 0.000 0.711", "Ga -0.001 4.165 0.711", "As 2.163 -0.084 2.178", "As 6.328 4.081 2.178", "As 6.165 0.085 2.178", "As 2.000 4.249 2.178", "In 2.082 2.082 3.646", "In 6.247 6.247 3.646", "Ga 2.082 6.247 3.648", "Ga 6.247 2.082 3.648", "As 4.247 1.999 5.118", "As 0.082 6.164 5.118", "As 4.082 6.330 5.118", "As -0.083 2.166 5.118", "In -0.001 0.000 6.588", "In 4.164 4.165 6.588", "Ga 4.164 0.000 6.588", "Ga -0.001 4.165 6.588", "As 2.165 -0.083 8.059", "As 6.330 4.082 8.059", "As 6.164 0.083 8.059", "As 1.999 4.248 8.059", "In 2.082 2.082 9.529", "In 6.247 6.247 9.529", "Ga 2.082 6.247 9.529", "Ga 6.247 2.082 9.529", "As 4.247 1.999 11.000", "As 0.082 6.164 11.000", "As 4.081 6.330 11.000", "As -0.084 2.165 11.000", "In 0.000 0.000 12.470", "In 4.164 4.165 12.470", "Ga 4.164 0.000 12.470", "Ga -0.001 4.165 12.470", "As 2.165 -0.083 13.941", "As 6.330 4.082 13.941", "As 6.164 0.083 13.941", "As 1.999 4.248 13.941", "In 2.082 2.082 15.411", "In 6.247 6.247 15.411", "Ga 2.082 6.247 15.411", "Ga 6.247 2.082 15.411", "As 4.247 1.999 16.882", "As 0.082 6.164 16.882", "As 4.081 6.330 16.882", "As -0.084 2.165 16.882", "In -0.001 0.000 18.353", "In 4.164 4.165 18.353", "Ga 4.164 0.000 18.352", "Ga -0.001 4.165 18.352", "As 2.165 -0.083 19.823", "As 6.330 4.082 19.823", "As 6.164 0.083 19.823", "As 1.999 4.248 19.823", "In 2.082 2.083 21.294", "In 6.247 6.247 21.294", "Ga 2.082 6.247 21.293", "Ga 6.247 2.082 21.293", "As 4.248 2.000 22.764", "As 0.083 6.165 22.764", "As 4.081 6.330 22.764", "As -0.084 2.165 22.764", "In -0.001 0.000 24.235", "In 4.164 4.165 24.235", "Ga 4.164 0.000 24.233", "Ga -0.001 4.165 24.233", "As 2.166 -0.081 25.704", "As 6.331 4.083 25.704", "As 6.162 0.082 25.704", "As 1.997 4.246 25.704", "In 2.082 2.083 27.178", "In 6.247 6.247 27.178", "Ga 2.082 6.247 27.171", "Ga 6.247 2.082 27.170", "As 4.251 1.997 28.646", "As 0.086 6.162 28.646", "As 4.077 6.333 28.646", "As -0.088 2.168 28.646", "In -0.001 0.000 30.116", "In 4.164 4.165 30.116", "Al 4.164 0.000 30.113", "Al -0.001 4.165 30.113", "As 2.172 -0.088 31.584", "As 6.337 4.077 31.584", "As 6.156 0.088 31.584", "As 1.992 4.253 31.585", "In 2.082 2.082 33.056", "In 6.247 6.247 33.056", "Al 2.082 6.247 33.054", "Al 6.247 2.082 33.054", "As 4.254 1.994 34.525", "As 0.089 6.158 34.525", "As 4.074 6.337 34.525", "As -0.091 2.172 34.525", "In -0.001 0.000 35.995", "In 4.164 4.165 35.995", "Al 4.164 0.000 35.994", "Al -0.001 4.165 35.994", "As 2.171 -0.089 37.464", "As 6.336 4.076 37.464", "As 6.157 0.089 37.465", "As 1.992 4.254 37.465", "In 2.082 2.083 38.934", "In 6.247 6.247 38.934", "Al 2.082 6.248 38.934", "Al 6.247 2.083 38.934", "As 4.254 1.994 40.404", "As 0.089 6.158 40.404", "As 4.075 6.337 40.404", "As -0.090 2.172 40.404", "In -0.001 0.000 41.874", "In 4.164 4.165 41.874", "Al 4.164 0.000 41.874", "Al -0.001 4.165 41.874", "As 2.171 -0.089 43.344", "As 6.336 4.076 43.344", "As 6.157 0.090 43.344", "As 1.993 4.254 43.344", "In 2.082 2.083 44.813", "In 6.247 6.248 44.813", "Al 2.082 6.248 44.814", "Al 6.247 2.083 44.814", "As 4.253 1.993 46.283", "As 0.089 6.158 46.283", "As 4.075 6.337 46.283", "As -0.090 2.172 46.283", "In -0.001 0.000 47.753", "In 4.164 4.165 47.753", "Al 4.164 0.000 47.753", "Al -0.001 4.165 47.753", "As 2.171 -0.089 49.223", "As 6.336 4.076 49.223", "As 6.158 0.090 49.223", "As 1.993 4.255 49.223", "In 2.082 2.083 50.692", "In 6.247 6.248 50.692", "Al 2.082 6.248 50.693", "Al 6.247 2.083 50.693", "As 4.253 1.993 52.163", "As 0.088 6.158 52.163", "As 4.075 6.337 52.163", "As -0.090 2.172 52.163", "In -0.001 0.000 53.631", "In 4.164 4.165 53.631", "Al 4.164 0.000 53.634", "Al -0.001 4.165 53.634", "As 2.170 -0.090 55.103", "As 6.334 4.075 55.103", "As 6.159 0.090 55.103", "As 1.994 4.255 55.103", "In 2.082 2.083 56.571", "In 6.247 6.248 56.571", "Al 2.082 6.248 56.575", "Al 6.247 2.083 56.575", "As 4.250 1.996 58.042", "As 0.085 6.160 58.042", "As 4.079 6.334 58.042", "As -0.086 2.170 58.042"], "doped": ["In 0.139 0.007 0.652", "In 4.304 4.172 0.652", "Ga 4.304 0.006 0.660", "Ga 0.140 4.171 0.660", "As 2.302 -0.084 2.128", "As 6.467 4.081 2.128", "As 6.304 0.086 2.128", "As 2.139 4.250 2.128", "In 2.215 2.082 3.595", "In 6.380 6.247 3.595", "Ga 2.215 6.247 3.598", "Ga 6.380 2.082 3.597", "As 4.379 1.993 5.068", "As 0.214 6.158 5.068", "As 4.214 6.324 5.068", "As 0.049 2.160 5.068", "In 0.126 -0.007 6.537", "In 4.290 4.157 6.537", "Ga 4.291 -0.008 6.538", "Ga 0.126 4.157 6.538", "As 2.290 -0.097 8.010", "As 6.454 4.068 8.009", "As 6.289 0.070 8.009", "As 2.124 4.234 8.010", "In 2.201 2.068 9.480", "In 6.366 6.233 9.479", "Ga 2.201 6.232 9.479", "Ga 6.366 2.067 9.480", "As 4.365 1.978 10.951", "As 0.200 6.144 10.951", "As 4.199 6.310 10.951", "As 0.034 2.145 10.951", "In 0.111 -0.022 12.422", "In 4.277 4.143 12.422", "Ga 4.277 -0.023 12.422", "Ga 0.112 4.143 12.421", "As 2.276 -0.111 13.892", "As 6.441 4.054 13.892", "As 6.275 0.054 13.893", "As 2.110 4.220 13.892", "In 2.187 2.053 15.363", "In 6.353 6.218 15.366", "Ga 2.187 6.217 15.363", "Ga 6.352 2.053 15.363", "As 4.352 1.966 16.833", "As 0.188 6.128 16.836", "As 4.184 6.295 16.833", "As 0.020 2.130 16.832", "In 0.099 -0.035 18.307", "In 4.261 4.129 18.307", "Ga 4.262 -0.036 18.304", "Ga 0.098 4.125 18.307", "As 2.264 -0.122 19.774", "As 6.426 4.040 19.774", "As 6.260 0.041 19.771", "As 2.095 4.202 19.777", "In 2.181 2.037 21.258", "In 6.342 6.205 21.247", "Ga 2.171 6.204 21.245", "Ga 6.336 2.037 21.247", "As 4.345 1.943 22.728", "As 0.174 6.125 22.714", "As 4.170 6.278 22.705", "As 0.003 2.122 22.709", "In 0.078 -0.038 24.193", "In 4.257 4.120 24.190", "Ga 4.251 -0.071 24.200", "Ga 0.085 4.118 24.186", "As 2.243 -0.133 25.649", "As 6.420 4.051 25.651", "As 6.246 0.008 25.665", "As 2.084 4.207 25.637", "In 2.170 2.041 27.116", "In 6.416 6.187 27.194", "Ga 2.117 6.196 27.137", "Ga 6.329 2.033 27.101", "As 4.336 1.997 28.588", "As 0.216 5.913 28.687", "As 4.156 6.351 28.527", "As -0.012 2.052 28.539", "In 0.091 -0.154 30.007", "In 4.188 4.205 30.013", "Al 4.232 -0.021 30.056", "Al 0.044 3.782 30.359", "As 2.261 -0.038 31.529", "As 6.271 4.288 31.530", "As 6.236 0.087 31.469", "As 2.133 4.307 31.592", "In 2.369 2.125 33.070", "In 6.340 6.366 33.060", "Al 2.236 6.317 33.004", "Al 6.751 2.178 32.713", "As 4.636 2.001 34.378", "As 0.226 6.214 34.472", "As 4.188 6.391 34.534", "As 0.156 2.234 34.521", "In 0.179 0.052 35.953", "In 4.363 4.131 35.878", "Al 4.354 0.095 35.929", "Al 0.187 4.222 35.960", "As 2.360 -0.025 37.414", "As 6.508 4.127 37.413", "As 6.336 0.141 37.426", "As 2.204 4.310 37.397", "In 2.256 2.144 38.873", "In 6.427 6.294 38.877", "Al 2.287 6.301 38.867", "Al 6.428 2.137 38.881", "As 4.428 2.042 40.351", "As 0.281 6.201 40.338", "As 4.262 6.387 40.359", "As 0.090 2.223 40.356", "In 0.182 0.041 41.808", "In 4.343 4.210 41.818", "Al 4.344 0.051 41.821", "Al 0.181 4.215 41.818", "As 2.347 -0.048 43.291", "As 6.515 4.119 43.291", "As 6.341 0.133 43.288", "As 2.172 4.298 43.293", "In 2.254 2.123 44.757", "In 6.420 6.290 44.756", "Al 2.255 6.289 44.761", "Al 6.423 2.124 44.758", "As 4.426 2.028 46.228", "As 0.259 6.194 46.231", "As 4.248 6.374 46.231", "As 0.083 2.208 46.232", "In 0.166 0.035 47.698", "In 4.332 4.199 47.696", "Al 4.332 0.035 47.700", "Al 0.166 4.200 47.700", "As 2.336 -0.060 49.171", "As 6.501 4.104 49.171", "As 6.324 0.119 49.172", "As 2.160 4.284 49.171", "In 2.242 2.111 50.638", "In 6.406 6.275 50.638", "Al 2.243 6.275 50.640", "Al 6.407 2.110 50.640", "As 4.412 2.014 52.112", "As 0.247 6.179 52.111", "As 4.235 6.360 52.112", "As 0.070 2.195 52.111", "In 0.153 0.021 53.577", "In 4.318 4.186 53.577", "Al 4.318 0.021 53.582", "Al 0.153 4.186 53.581", "As 2.321 -0.076 55.052", "As 6.486 4.089 55.052", "As 6.312 0.106 55.052", "As 2.147 4.271 55.052", "In 2.228 2.096 56.518", "In 6.393 6.261 56.518", "Al 2.229 6.261 56.523", "Al 6.394 2.096 56.523", "As 4.395 2.003 57.991", "As 0.230 6.168 57.991", "As 4.225 6.343 57.991", "As 0.060 2.178 57.991", "F -0.074 2.287 31.529"]}, "run_times": ["r²SCAN relaxation in our DFT code, 35 runs (160 to 161 atoms): 346 to 1,649 s each on 16 vCPUs (AMD EPYC).", "search of the dopant's sites with the learned potential PET-MAD (160 atoms): 282 s on 16 vCPUs (Intel Xeon).", "r²SCAN relaxation in our DFT code, 12 runs (161 to 321 atoms): 137 to 1,690 s each on 32 vCPUs (AMD EPYC).", "r²SCAN single point in our DFT code, 13 runs (160 to 161 atoms): 199 to 461 s each on 32 vCPUs (AMD EPYC).", "r²SCAN single point in our DFT code, 6 runs (161 to 321 atoms): 244 to 837 s each on 60 vCPUs (AMD EPYC, Intel Xeon).", "HSE06 single point in our DFT code, 10 runs (160 to 161 atoms): 175 to 535 s each on 32 vCPUs (AMD EPYC).", "r²SCAN single point in our DFT code, 10 runs (160 to 161 atoms): 78 to 186 s each on 16 vCPUs (AMD EPYC).", "r²SCAN band edges of a bulk crystal in our DFT code, 4 runs (8 atoms): 7 to 19 s each on 16 vCPUs (AMD EPYC).", "HSE06 band edges of a bulk crystal in our DFT code, 2 runs (8 atoms): 29 to 33 s each on 16 vCPUs (AMD EPYC)."]}